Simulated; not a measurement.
{"formula": "BaMn2Sn2", "space_group": "I4/mmm", "property": "surface energy and work function", "of": {"face": "(1 0 1)", "termination": "half a plane of Ba, with Mn at 1.10 Å beneath it as cut"}, "method": {"name": "r²SCAN on a slab", "program": "dft", "known_error": "In our r²SCAN tests on four faces of Fe and Ni, work functions were 0.25 to 1.0 eV too low, and Fe's mean surface energy matched measurement; other magnets' are untested."}, "notes": ["The slab was started in the crystal's magnetic order, and no other was tried at the face.", "The surface stress is rough: in our test on one face of a metal, it went from 0.8 to 1.9 N/m with the mesh and the thickness.", "The moments are sizes, for each element's outermost atoms, however deep those lie. Each is within a sphere whose radius is about 0.4 of its atom's shortest bond, so a change in that bond at the face changes the value by that alone.", "The cut leaves half of one plane on each side, and a face that ends in a whole plane can have very different values.", "The cut breaks 13.3 Ba–Mn (3.78 Å), 13.3 Ba–Sn (3.68 Å), 6.6 Mn–Mn (3.36 Å) and 6.6 Mn–Sn (2.79 Å) bonds per nm², for the two new faces together.", "The slab is bare and stoichiometric. A learned potential (PET-OMat) chose its cut and starting positions, from which r²SCAN relaxed it. A reconstruction may have been missed, and no other thickness was tried.", "The values leave out spin–orbit coupling.", "The remaining notes are on the crystal's structure and ground state.", "r²SCAN can give a metal moments that are too large, or that the real one lacks, and can choose the wrong order.", "r²SCAN's large moments on Mn made several metals' volumes over 5% too large in our tests."], "values": {"surface_energy_J_per_m2": 0.86, "work_function_eV": 2.36, "tensile_surface_stress_averaged_over_directions_N_per_m": 0.2, "outer_atoms_move_out_from_slab_middle_A": {"Ba": -0.24}, "moment_within_spheres_of_topmost_atoms_μB": {"Mn": 4.2}, "their_moment_within_spheres_in_the_crystal_μB": {"Mn": 4.15}}, "structure": {"cell": {"a": 4.752, "c": 11.771}, "sites": [["Ba", "2a", 0, 0, 0], ["Mn", "4d", 0, 0.5, 0.25], ["Sn", "4e", 0, 0, 0.3735]], "relaxed_in": "r²SCAN", "starting_structure": "a calculated one from the Materials Project", "slab": {"atoms": 30, "thickness_A": 13.2, "surface_cell": {"a": 6.78, "b": 9.5, "gamma": 69.5}}}, "ground_state": {"method": "r²SCAN", "program": "dft", "energy_above_hull_meV_per_atom": 0, "magnetic_order": "antiferromagnetic"}, "notes_on_the_results": {"notes": ["Another cut of this face gives 1.0 J/m²."]}, "run_times": {"this_property": ["The learned potential PET-OMat, first guess at the structure, which DFT may not use (5 atoms): 8 s on 4 vCPUs (AMD EPYC).", "The learned potential PET-OMat, screening and relaxations of candidate slabs, 3 runs (at most 96 atoms): from 32 s (1 face) to 7.3 min (13 faces) on 16 vCPUs (AMD EPYC), summing to 9.0 min.", "r²SCAN relaxation in a fixed cell, 4 runs (spin-polarised, cell with vacuum): from 71 s (20 atoms, 36 k-points, 5 steps) to 2.4 min (30 atoms, 24 k-points, 5 steps) on 16 vCPUs (AMD EPYC), summing to 6.6 min.", "r²SCAN single point, 8 runs (spin-polarised): from 50 s (20 atoms, 81 k-points, cell with vacuum) to 2.6 min (30 atoms, 48 k-points, cell with vacuum) on 16 vCPUs, summing to 12 min.", "r²SCAN single point with band energies (30 atoms, 48 k-points, bands at 17 k-points, spin-polarised, cell with vacuum): 3.2 min on 16 vCPUs (AMD EPYC).", "Together these used 8.2 vCPU-hours.", "These runs were for 4 cuts of its faces together."]}}